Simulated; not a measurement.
{"formula": "CaSn2Te4", "space_group": "Cmcm", "property": "orbital make-up of the electronic states", "method": {"name": "r²SCAN+rVV10, with Löwdin's projections of the states", "program": "our DFT code", "known_error": "In our tests on 61 crystals, our DFT code and VASP agreed within 0.05 eV on a centre and 1 point on a share nine times in ten, but another choice of orbitals often changes a share by 10 to 60% of itself, and typically moves a centre by 0.1 eV, or by 0.3 for an early metal's d and 0.7 for a metal's p."}, "notes": ["Our DFT code projects the states on free atoms' orbitals, made orthogonal by Löwdin's method, and our own script averages over energy, so counts and shares are approximate.", "A shell's centre is the mean energy of the middle 80% of its filled states, over all its element's atoms, and its marks are the means around their 10% and 90% points. Its count includes its share of the bonds, so a formally empty shell has one too.", "Energies are from the Fermi level, and states are counted down to −17 eV. A shell may have gaps between its marks, so its centre is a mean and needn't be a level. Weight in a distant band can pull a mark far out, and the centre too.", "Densities of states are of both spins, and are converged to about 5%, except beside narrow peaks and in dips. Those at the Fermi level are averaged over about 0.1 eV, so beside a steep edge they take in its tail.", "The rest of the states lies in shells that aren't named, such as most elements' outer s, or in no orbital, as between the atoms. Most metals' empty p shells aren't projected on, so their neighbours' counts and shares take in part of that weight.", "The empty d shell of Ca is projected on for the shares, and not for the counts.", "The d shell of Ca is wide enough to take in part of the neighbours' states, so its weight at the Fermi level can be too high.", "These states are calculated without spin–orbit coupling, which would split Sn 5p and Te 5p."], "caution": "The crystal's structure or ground state is in some doubt; see the notes after the results.", "values": {"filled_shells": {"Sn 5s": {"electrons_per_atom": 1.8, "centre_eV": -6.71, "lower_mark_eV": -10.5, "upper_mark_eV": -1.4}, "Sn 5p": {"electrons_per_atom": 2.0, "centre_eV": null, "lower_mark_eV": null, "upper_mark_eV": -1.7}, "Te 5s": {"electrons_per_atom": 1.8, "centre_eV": -11.36, "lower_mark_eV": -12.5, "upper_mark_eV": -7.9}, "Te 5p": {"electrons_per_atom": 4.5, "centre_eV": -2.71, "lower_mark_eV": -5.6, "upper_mark_eV": -1.1}}, "states_at_the_fermi_level_per_eV_per_atom": 0.065, "mean_states_per_eV_per_atom_in_ranges_from_the_fermi_level": {"−1.5 to 0 eV": 0.47, "−0.3 to 0 eV": 0.052, "0 to 0.3 eV": 0.3, "0 to 1.5 eV": 0.25}, "shares_at_the_fermi_level_percent": {"Te 5p": 60, "Sn 5p": 15, "Sn 5s": 13, "Te 5s": 6, "Ca 3d": 3, "the rest": 3}, "states_at_the_fermi_level_per_eV_per_atom_of_its_element": {"Ca 3d": 0.015, "Sn 5s": 0.029, "Sn 5p": 0.035, "Te 5s": 0.006, "Te 5p": 0.068}}, "structure": {"cell": {"a": 4.443, "b": 14.592, "c": 13.869}, "sites": [["Ca", "4c", 0, 0.0938, 0.25], ["Sn", "8f", 0, 0.3627, 0.062], ["Te", "4a", 0, 0, 0], ["Te", "4c", 0, 0.4471, 0.25], ["Te", "8f", 0, 0.2751, 0.6417]], "relaxed_in": "r²SCAN+rVV10", "starting_structure": "a calculated one from the Alexandria database"}, "ground_state": {"method": "r²SCAN+rVV10", "program": "our DFT code", "energy_above_hull_meV_per_atom": 84, "magnetic_order": "none"}, "notes_on_the_results": {"notes": ["Part of Sn 5p lies far down, among the s bands, which pull its lower mark down to −11.4 eV, and can pull its centre too, which comes out at −4.36 eV, so neither is given as a value.", "Within 1.5 eV of the Fermi level the density of states, per eV and atom and averaged over about 0.1 eV, is highest (0.93) at −1.45 eV. Within 1.5 eV of the Fermi level it is lowest (0.006) at +1.10 eV.", "The remaining notes are on the crystal's structure and ground state.", "The ground state's bands, in r²SCAN+rVV10, touch or overlap only slightly, and that functional can close a real gap."]}, "run_times": {"this_property": ["Our DFT code, r²SCAN+rVV10 single point with density of states, 2 runs (14 atoms, 192 k-points, 1,280-point k-mesh for the density of states): 79 to 85 s each on 16 vCPUs (AMD EPYC).", "Of these, the runs added for the analysis of the shells (methods run: r²SCAN+rVV10) used 21 vCPU-minutes.", "Of these, the runs added for the analysis of the Fermi level (methods run: r²SCAN+rVV10) used 23 vCPU-minutes.", "A calculation may also rest on runs that weren't added for it."]}}